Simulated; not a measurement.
{"formula": "Zr2TeSe2", "space_group": "C2/c", "property": "plasma frequency and Fermi velocity", "method": {"name": "r²SCAN", "program": "The DFT code and BoltzTraP2 26.3.1", "known_error": "In our tests on 28 metals, its plasma frequencies missed the measured ones by 13% in the median and were mostly too high, most of all in the magnets Fe and FeSn, at 1.7 and 2.6 times the measured."}, "notes": ["BoltzTraP2 interpolated the bands from 654 irreducible k-points. The sums over the Fermi surface are at 300 K, without spin–orbit coupling. The plasma frequency is Drude's, unscreened. All electrons are taken to have one mean free path λ, which isn't calculated. Correlations that make electrons heavier are left out."], "structure": {"cell": {"a": 6.787, "b": 11.606, "c": 6.767, "beta": 111.28}, "sites": [["Zr", "8f", 0.2282, 0.0856, 0.5018], ["Te", "4e", 0, 0.5989, 0.25], ["Se", "4e", 0, 0.2537, 0.25], ["Se", "4e", 0, 0.9096, 0.25]], "relaxed_in": "r²SCAN", "starting_structure": "a calculated one from the Alexandria database"}, "values": {"plasma_frequency_eV": 3.25, "rms_fermi_velocity_1e5_m_per_s": 4.22, "resistivity_times_mean_free_path_1e-16_ohm_m2": 21.3, "lowest_plasma_frequency_eV": 2.41, "highest_plasma_frequency_eV": 4.04, "resistivity_times_mean_free_path_along_best_axis_1e-16_ohm_m2": 14.6, "resistivity_times_mean_free_path_along_worst_axis_1e-16_ohm_m2": 34.5}, "ground_state": {"method": "r²SCAN", "program": "dft", "energy_above_hull_meV_per_atom": 86, "magnetic_order": "none"}, "notes_on_the_results": {"notes": ["The plasma frequency is 4.04 eV at 11° from the normal to the ab plane, 3.09 at 11° from a and 2.41 along b, with a root mean square of 3.25. On their own k-mesh, these sums have 0.56 states per eV and atom at the Fermi level.", "The resistivity times λ is 14.6 × 10⁻¹⁶ Ω m² at 6° from the normal to the ab plane, 22.9 at 6° from a and 34.5 along b, with a harmonic mean of 21.3."]}, "run_times": {"this_property": ["r²SCAN single point with band energies, 5 runs (10 atoms, 192 k-points): from 14 s (bands at 86 k-points) to 36 s (bands at 320 k-points) on 16 vCPUs, summing to 2.3 min.", "BoltzTraP2, band interpolation and Boltzmann transport, 3 runs (10 atoms): from 3 s (4 bands, 86 irreducible k-points) to 5 s (6 bands, 654 irreducible k-points) on 4 vCPUs (AMD EPYC), summing to 12 s.", "Together these used 38 vCPU-minutes."]}}